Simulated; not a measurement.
{"formula": "SmScO3", "space_group": "Pnma", "property": "an insulator's optical gap, which is its quasiparticle gap less the exciton's binding", "method": {"name": "G₀W₀ with the Bethe–Salpeter equation, starting from the crystal as relaxed in r²SCAN", "program": "dft", "as_run": ["Optical gap by G₀W₀ and the Bethe–Salpeter equation, in the DFT code, from r²SCAN's states on its structure from r²SCAN. Spin–orbit coupling, phonons and the ions' screening are left out."], "by_quantity": ["optical gap: G₀W₀ and the Bethe–Salpeter equation, for the lowest exciton, which may be dark or indirect"], "in_general": "The lowest singlet exciton's binding energy is taken off G₀W₀'s gap from r²SCAN, which copper can make 1 eV too low. Spin–orbit coupling, phonons and the ions' screening are left out. The result missed 45 measured optical gaps above 3 eV by 0.4 eV on average, against HSE06's 0.8. It was 0.3 eV too high in d⁰ and f⁰ oxides under 5 eV, probably partly because our basis is incomplete, and averaged 0.3 too low above 5 eV. The DFT code calculates the quasiparticle levels and solves the equation. Our own scripts extrapolate both in k-points and basis, subtract the binding from the gap, and use the Wannier–Mott formula for an exciton that is too wide.", "caveats": ["No parameter was fitted to measurement, but r²SCAN is G₀W₀'s usual start here because it came nearest to measured gaps in tests, which may have included this crystal.", "Our PAW files hold the 4f electrons of Sm in the core, as those of a trivalent ion, so its 4f moments and levels are left out unless a method treats that shell by name."]}, "notes": ["Optical gap by G₀W₀ and the Bethe–Salpeter equation, in the DFT code, from r²SCAN's states on its structure from r²SCAN. Spin–orbit coupling, phonons and the ions' screening are left out.", "The 4f electrons of Sm are held in the core, so this is the gap between the other bands, and any 4f level inside it is missed. There is no harder PAW file with that core, so every run has the usual one for Sm."], "values": {"optical_gap_by_G₀W₀_and_the_Bethe–Salpeter_equation_in_eV": 6.33, "energy_of_the_lowest_direct_exciton_by_G₀W₀_and_the_Bethe–Salpeter_equation_in_eV": 6.33, "excess_of_the_least_direct_gap_over_the_band_gap_by_G₀W₀_before_the_exciton_in_eV": 0, "binding_energy_of_the_exciton_that_the_optical_gap_counts_in_eV": 0.68, "band_gap_by_G₀W₀_before_the_exciton_in_eV": 7.01, "is_found_to_have_a_dark_or_weak_lowest_exciton_with_no_bright_line_within_0.4_eV_(counted_as_no_if_its_brightness_isn't_calculated)": false}, "structure": {"cell": {"a": 5.774, "b": 7.966, "c": 5.513}, "sites": [["Sm", "4c", 0.0603, 0.25, 0.4825], ["Sc", "4a", 0, 0, 0], ["O", "4c", 0.4542, 0.25, 0.6167], ["O", "8d", 0.1971, 0.5612, 0.6952]], "relaxed_in": "r²SCAN", "starting_structure": "a measured one from the Crystallography Open Database"}, "notes_on_the_results": {"notes": ["Band gap by G₀W₀: 7.01 eV, direct, at Γ. Other k-points, in another valley or along a flat band, lie so near an edge in energy that whether the gap is direct is too close to tell. Taken at face value, the conduction band is about as high at a point near k = (0, 0, 0.23) as at Γ. Here k is in the reciprocal axes of the conventional cell.", "On r²SCAN's bands, all moved by one shift, the equation binds the lowest singlet exciton by 0.69 eV below the least direct gap, with an electronic permittivity of 4.15 in the random-phase approximation, after numerical corrections to the 0.67 and 0.66 eV that meshes of 32 and 72 k-points give. On G₀W₀'s own levels, by a run on a coarse mesh, that becomes 0.68 eV.", "The lowest singlet is bright.", "Optical gap: 6.33 eV, with a numerical error of about 0.08 eV."], "on_the_method": {"uncertainty_of_the_calculation": {"optical gap": "0.08 eV"}}}, "run_times": {"this_calculation": ["G₀W₀@r²SCAN quasiparticle energies with their ground state, 4 runs (20 atoms): from 11 s (2 k-points, 656 bands, 100 eV screening cutoff) to 37 s (2 k-points, 1,300 bands, 165 eV screening cutoff) on 4 vCPUs (AMD EPYC), summing to 98 s.", "G₀W₀@r²SCAN quasiparticle energies with their ground state, 2 runs (20 atoms): 46 s (32 k-points, 656 bands, 100 eV screening cutoff) and 65 s (2 k-points, 2,494 bands, 260 eV screening cutoff) on 16 vCPUs.", "r²SCAN single point with band energies (20 atoms, 36 k-points, bands at 5 k-points): 10 s on 4 vCPUs (AMD EPYC).", "r²SCAN single point with band energies, 2 runs (20 atoms, 150 k-points): 9 s (bands at 53 k-points) and 12 s (bands at 20 k-points) on 16 vCPUs.", "r²SCAN DFPT permittivity and Born charges with their ground state (20 atoms, 72 k-points): 3.3 min on 16 vCPUs (Intel Xeon).", "BSE@r²SCAN singlet and triplet excitons with their ground state and RPA screening, 4 runs (20 atoms, 26 valence and 12 conduction bands, 204 empty bands in the screening, 50 eV screening cutoff): from 29 s (24 k-points) to 3.5 min (72 k-points) on 16 vCPUs, summing to 6.5 min.", "BSE@r²SCAN singlet and triplet excitons with their ground state and RPA screening (20 atoms, 24 k-points, 36 valence and 47 conduction bands, 664 empty bands in the screening, 110 eV screening cutoff): 5.2 min on 32 vCPUs (Intel Xeon).", "BSE@G₀W₀@r²SCAN singlet exciton with its quasiparticle energies and ground state (20 atoms, 32 k-points, 26 valence and 12 conduction bands, 576 empty bands in the screening, 100 eV screening cutoff): 10 min on 16 vCPUs (AMD EPYC).", "Together these used 8.8 vCPU-hours."]}}